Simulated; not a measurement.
{"series": "W adatoms on monolayer h-BN, under strain", "what_changes": "the biaxial strain", "about": "These values are gathered from the members' own records, and the series may have further members that aren't given here. A pair of members is compared in the methods that have both. The methods disagree on it if two put it in opposite orders, each by more than any stated margin, and it's otherwise too close to tell if one is within that margin. Signs are counted likewise. A percentage is null where the mean size is within the margin. Agreement between methods doesn't show that they're right.", "quantities": [{"quantity": "barrier for hopping, in the easiest direction, in eV", "methods_and_checks": ["Plane-wave PAW in the DFT code. Sites and paths were searched on a learned potential that was corrected to each member's first method, and were converged in every semilocal one, while any hybrid's values are single points. A barrier for hopping is the highest saddle on the lowest route that was found from the adatom's lowest site to a copy of it, less that site's energy. On flat faces, mostly of metals, r²SCAN+rVV10's barriers have a median error of 26% against 87 measurements, which misses our mark of 20%. Only 9 of them weren't on metals."], "members": [{"member": "no strain", "note": "Its own record lists a doubt.", "r²SCAN+rVV10": 0.015, "rev-vdW-DF2": 0.008, "PBEsol": 0.036, "HSE06": 0.005}, {"member": "1.5% of biaxial tension", "note": "Its own record lists a doubt.", "r²SCAN+rVV10": 0.013, "rev-vdW-DF2": 0.067, "PBEsol": 0.045, "HSE06": 0.009}, {"member": "3% of biaxial tension", "note": "Its own record lists a doubt.", "r²SCAN+rVV10": 0.008, "rev-vdW-DF2": 0.108, "PBEsol": 0.043, "HSE06": 0.016}], "agreement": {"margin": 0.02, "all methods": {"on_each_member's_sign": {"agree": 0, "disagree": 0, "too_close_to_tell": 3}, "on_each_pair's_order": {"agree": 0, "disagree": 0, "too_close_to_tell": 3}}, "rev-vdW-DF2 against r²SCAN+rVV10": {"on_each_member's_sign": {"agree": 0, "disagree": 0, "too_close_to_tell": 3}, "on_each_pair's_order": {"agree": 0, "disagree": 0, "too_close_to_tell": 3}, "mean_difference": 0.049, "mean_absolute_difference_as_percent_of_the_mean_size": null, "mean_absolute_difference_in_changes_between_members_as_percent_of_their_mean_size": null}, "PBEsol against r²SCAN+rVV10": {"on_each_member's_sign": {"agree": 0, "disagree": 0, "too_close_to_tell": 3}, "on_each_pair's_order": {"agree": 0, "disagree": 0, "too_close_to_tell": 3}, "mean_difference": 0.0293, "mean_absolute_difference_as_percent_of_the_mean_size": null, "mean_absolute_difference_in_changes_between_members_as_percent_of_their_mean_size": null}, "HSE06 against r²SCAN+rVV10": {"on_each_member's_sign": {"agree": 0, "disagree": 0, "too_close_to_tell": 3}, "on_each_pair's_order": {"agree": 0, "disagree": 0, "too_close_to_tell": 3}, "mean_difference": -0.002, "mean_absolute_difference_as_percent_of_the_mean_size": null, "mean_absolute_difference_in_changes_between_members_as_percent_of_their_mean_size": null}}}, {"quantity": "adsorption energy, in eV", "methods_and_checks": ["Plane-wave PAW in the DFT code. Sites and paths were searched on a learned potential that was corrected to each member's first method, and were converged in every semilocal one, while any hybrid's values are single points. An adsorption energy is from the clean slab and the free atom, and is negative where the atom binds. Against 26 measured adsorption energies of metal atoms, nearly all on metals, r²SCAN+rVV10's median error is 26% (0.53 eV; always guessing the measured median gives 15%), and it binds too strongly in 21. That misses our mark of 10%."], "members": [{"member": "no strain", "note": "Its own record lists a doubt.", "r²SCAN+rVV10": -0.339, "rev-vdW-DF2": -0.353, "PBEsol": -0.321, "HSE06+D3(BJ)": -0.442}, {"member": "1.5% of biaxial tension", "note": "Its own record lists a doubt.", "r²SCAN+rVV10": -0.363, "rev-vdW-DF2": -0.443, "PBEsol": -0.372, "HSE06+D3(BJ)": -0.45}, {"member": "3% of biaxial tension", "note": "Its own record lists a doubt.", "r²SCAN+rVV10": -0.393, "rev-vdW-DF2": -0.52, "PBEsol": -0.43, "HSE06+D3(BJ)": -0.43}], "agreement": {"margin": 0.02, "all methods": {"on_each_member's_sign": {"agree": 3, "disagree": 0}, "on_each_pair's_order": {"agree": 0, "disagree": 0, "too_close_to_tell": 3}}, "rev-vdW-DF2 against r²SCAN+rVV10": {"on_each_member's_sign": {"agree": 3, "disagree": 0}, "on_each_pair's_order": {"agree": 3, "disagree": 0}, "mean_difference": -0.0737, "mean_absolute_difference_as_percent_of_the_mean_size": 20.2, "mean_absolute_difference_in_changes_between_members_as_percent_of_their_mean_size": 209.3}, "PBEsol against r²SCAN+rVV10": {"on_each_member's_sign": {"agree": 3, "disagree": 0}, "on_each_pair's_order": {"agree": 3, "disagree": 0}, "mean_difference": -0.00933, "mean_absolute_difference_as_percent_of_the_mean_size": 5.8, "mean_absolute_difference_in_changes_between_members_as_percent_of_their_mean_size": 101.9}, "HSE06+D3(BJ) against r²SCAN+rVV10": {"on_each_member's_sign": {"agree": 3, "disagree": 0}, "on_each_pair's_order": {"agree": 0, "disagree": 0, "too_close_to_tell": 3}, "mean_difference": -0.0757, "mean_absolute_difference_as_percent_of_the_mean_size": 20.7, "mean_absolute_difference_in_changes_between_members_as_percent_of_their_mean_size": 122.2}}}]}